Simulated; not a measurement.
{"formula": "Cu2ZnMnS4", "space_group": "I-42m", "property": "lattice thermal conductivity", "of": {"temperature_K": 600}, "method": {"name": "the phonons' Boltzmann equation with three-phonon, four-phonon and isotope scattering but none by electrons or spins, and wave-like tunnelling between branches, on forces from r²SCAN", "program": "The DFT code, phono3py 4.13 and FourPhonon 1.3, with our own scripts for the force constants", "known_error": "In our tests near 300 K, some in PBEsol, crystals that were too anharmonic for this method or had imaginary modes came out at 0.3 to 4 times the measured value."}, "notes": ["The crystal is taken as perfectly ordered, and any mixing of its elements on one kind of site, as in a solid solution, would usually lower the conductivity, and greatly if their masses differ widely.", "The supercells' electrons are smeared by 0.2 eV, which weakens any anomaly that comes from the Fermi surface.", "Wavevectors q are in the reciprocal axes of the conventional cell.", "The remaining notes are on the crystal's structure and ground state.", "Without a U, r²SCAN can turn an insulating sulfide or selenide with moments into a metal, as r²SCAN did GaV₄S₈ in our tests, though most such metals had no gap in HSE06 either.", "r²SCAN can give a metal moments that are too large, or that the real one lacks, and can choose the wrong order."], "caution": "Some of these results are doubtful; see the notes after them.", "values": {"conductivity_W_per_m_K": null}, "structure": {"cell": {"a": 5.303, "c": 10.574}, "sites": [["Cu", "4d", 0, 0.5, 0.25], ["Zn", "2a", 0, 0, 0], ["Mn", "2b", 0, 0, 0.5], ["S", "8i", 0.2482, 0.2482, 0.3712]], "relaxed_in": "r²SCAN", "starting_structure": "a calculated one from the Alexandria database"}, "ground_state": {"method": "r²SCAN", "program": "dft", "energy_above_hull_meV_per_atom": 33, "magnetic_order": "ferrimagnetic"}, "notes_on_the_results": {"notes": ["The conductivity isn't settled, since in displacements as large as thermal motion's at 600 K the cubic forces are 35.5% of the harmonic ones, and we trust force constants of the lattice at rest only up to 30%. Its phonons' widths are on average 5.5% of their frequencies. The fitted force constants give no imaginary phonon.", "The solution itself came to 4.61 W/(m K), as a mean over directions. That and the figures below may be far off, and count as no values. In our tests, crystals that were too anharmonic mostly came out at 0.4 to 0.9 times their measured conductivities, but CuI at 4 times. The force constants were fitted to the forces in 140 randomly displaced supercells, without the long-range forces of Born charges, which need a gap.", "By direction, the solution came to 4.50 W/(m K) in the plane of a and b, and 4.83 along c.", "The forces are those of the ferrimagnetic state that was calculated, at 0 K. Heat that the spins carry is left out, and so is their scattering of phonons. That scattering would lower the lattice's part, above all where the spins are disordered. In r²SCAN the crystal has no gap, or one of under 0.1 eV. Heat that electrons carry, which is most of a good metal's, is left out, and so is their scattering of phonons. In our test, InAs, InSb and black phosphorus, whose calculated gaps are under 0.1 eV, came within 13% of their measured conductivities. Cu, TiC and θ-TaN came within 15% of the lattice's part in published calculations that have that scattering, but W was 4 times as high. Al was about 2 to 3.5 times as high as published even without it. TiN, HfN, TaC and NbC, which were checked for their high values, were 4 to 9 times as high as published lattice parts.", "The heat capacity is 2.18 MJ/(m³ K). In displacements as large as classical thermal motion's, the cubic forces are 35% of the harmonic ones. The strongest bonds set that figure, which says little of a loosely held atom. Over all the modes, most of which carry little heat, the phonons' widths are on average 5.5% of their frequencies. Four-phonon collisions make 35% of the scattering of those that carry the heat.", "Half of the heat is carried by phonons below 43 cm⁻¹, and nine tenths below 82, in a spectrum that reaches 351 and whose widest gap runs from 193 to 244. Half is carried by free paths of over 57 nm, in modes that hold 0.68% of the heat capacity. Half is carried by phonons that are faster than 2.5 km/s, and half by those that live longer than 22 ps. These medians follow whichever modes still carry the heat, so more scattering can raise them.", "By frequency, in steps of 20 cm⁻¹ from zero, the shares of the heat are 10, 31, 37, 12, 3, 1 and 3%, with 3% above 140. By branch, counted from the lowest at each wavevector, the first 6 carry 29, 34, 26, 1, 1 and 1%, and the other 18 together 8%.", "These are the 8 modes with the largest shares of the heat on this mesh of 1,210 wavevectors, each with its number of equivalent wavevectors, its frequency, speed and lifetime, and their joint share: branch 3 at q = (1/11, 0, 1/5), ×8, 43 cm⁻¹, 4.9 km/s, 35 ps, 5.7%; branch 3 at q = (1/11, 0, 0), ×4, 27 cm⁻¹, 4.6 km/s, 58 ps, 4.5%; branch 3 at q = (1/11, 1/11, 1/5), ×8, 53 cm⁻¹, 4.9 km/s, 23 ps, 3.3%; branch 2 at q = (1/11, 0, 0), ×4, 16 cm⁻¹, 2.7 km/s, 110 ps, 3.1%; branch 2 at q = (1/11, 0, 1/5), ×8, 23 cm⁻¹, 2.7 km/s, 61 ps, 3.0%; branch 3 at q = (1/11, 1/11, 0), ×4, 41 cm⁻¹, 5.0 km/s, 35 ps, 2.8%; branch 3 at q = (0, 0, 1/5), ×2, 30 cm⁻¹, 4.7 km/s, 57 ps, 2.7%; branch 1 at q = (1/11, 0, 0), ×4, 15 cm⁻¹, 2.6 km/s, 92 ps, 2.3%. The modes nearest Γ also stand for the longer waves that the mesh misses, so their shares, and those of the lowest frequencies, depend on the mesh. The four-phonon rates are sampled at random, so the lifetime and share of a mode that is scattered mostly that way can be far off.", "It would be 57% higher without four-phonon scattering, 1% higher with one isotope of each element, and 1% higher by relaxation times. Tunnelling between modes gives 5% of it, or 0.22 W/(m K), which is left out of the shares of the heat above. Our own correction for the longest sound waves, which phono3py's mesh samples poorly, gives 13% of the conductivity. In grains of 100 nm, whose walls scatter every phonon, it is 2.81 W/(m K), or 61% as much. That includes 0.23 W/(m K) of tunnelling, which was calculated again with the walls' scattering added to the modes' widths. Of the heat in those grains, tunnelling aside, half is carried below 52 cm⁻¹ and nine tenths below 119, and the lowest three branches carry 81%. With tunnelling, the conductivity within such a grain is 2.79 W/(m K) along a, 2.79 along b and 2.86 along c. Tunnelling isn't calculated again for the mean values without four-phonon scattering and with one isotope of each element, but is held at 0.22 W/(m K).", "By the fitted force constants, the lowest optical mode at Γ is 88 cm⁻¹, moving the atoms mostly perpendicular to c, with 41% of its kinetic energy on Cu, 24% on Zn, 20% on S and 16% on Mn; and the lowest mode of the waves that double the cell, at q = (1/2, 0, 1/2), is 57 cm⁻¹, with 41% of its kinetic energy on Cu, 31% on Zn and 27% on S. A mode can be low because its atoms are heavy, so these shares needn't show which atom is held most loosely.", "At 600 K its phonons are strongly damped. Heat then also shifts their frequencies, which is left out, and can change the value by a third or more.", "A separate calculation of its harmonic spectrum, by frozen waves, found no imaginary mode at its own wavevectors.", "The remaining notes are on the crystal's structure and ground state.", "The Mn ions lie on a symmetry axis and, by a rough count from the net moment, may have their d level partly filled. Uniform strains that split it led to no clearly lower state, but no run started from a Jahn–Teller distortion that alternates from ion to ion. So r²SCAN could have missed a gap that needs such a distortion, or an order of the orbitals or charges."]}, "run_times": {"this_property": ["Drawing of randomly displaced supercells: 1 s on 4 vCPUs (AMD EPYC).", "r²SCAN single point, 144 runs (spin-polarised): from 15 s (24 atoms, 32 k-points) to 91 s (40 atoms, 72 k-points) on 16 vCPUs, summing to 78 min.", "phono3py and FourPhonon, phonon Boltzmann transport with three-phonon scattering and randomly sampled four-phonon processes, after a fit of force constants to given forces (8 atoms, 1,210 three-phonon q-points): 2.7 min on 16 vCPUs (AMD EPYC).", "Together these used 22 vCPU-hours."]}}